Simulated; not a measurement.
{"formula": "Zr3NiAu2Al3", "space_group": "P-62m", "property": "Bader charges", "method": {"name": "r²SCAN, with Bader's analysis of the density", "program": "our DFT code", "known_error": "In our tests on over 100 crystals, our DFT code's and VASP's mean charges of an element differed by 0.01 e in the median, and by about 0.3 e at most, in perchlorates, where our DFT code's match a calculation with all the electrons."}, "notes": ["A Bader charge is not an oxidation state: in a salt it's usually smaller, and in an alloy it also counts how the atoms share the space.", "Our own script averages the atoms' charges, and gives any maximum of the density on a bond between two like atoms of a non-metal or metalloid to those atoms.", "Electrons between the atoms, as in an electride, count as an atom's unless the density has a maximum there.", "The values leave out spin–orbit coupling."], "structure": {"cell": {"a": 6.736, "c": 4.044}, "sites": [["Zr", "3f", 0.3984, 0, 0], ["Ni", "1a", 0, 0, 0], ["Au", "2d", "1/3", "2/3", 0.5], ["Al", "3g", 0.7633, 0, 0.5]], "relaxed_in": "r²SCAN", "starting_structure": "a calculated one from the Open Quantum Materials Database"}, "values": {"mean_charges_e": {"Zr": 1.63, "Ni": -2.86, "Au": -2.83, "Al": 1.21}, "mean_basin_volumes_Å3": {"Zr": 14.5, "Ni": 24.8, "Au": 29.9, "Al": 10.3}}, "ground_state": {"method": "r²SCAN", "program": "our DFT code", "energy_above_hull_meV_per_atom": 0, "magnetic_order": "none"}, "run_times": {"this_property": ["Our DFT code, r²SCAN single point with Bader charges (9 atoms, 768 k-points): 44 s on 4 vCPUs (AMD EPYC)."]}}